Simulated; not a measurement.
{"property": "XPS core-level shifts at a defect", "host": "monoclinic HfO₂", "formula": "HfO2", "space_group": "P2_1/c", "defect": "a vacancy of Hf next to an interstitial H", "symbol": "v_Hf–H_i(-1)", "charge": -1, "series": ["Core-level shifts of the host's atoms around an interstitial guest next to a vacancy of Hf in monoclinic HfO₂"], "method": "Every value is calculated by DFT, and not measured, in the plane-wave PAW program VASP 6.6.1. The cell has 144 sites, on a lattice from r²SCAN in our DFT code, with one mean-value k-point, a cutoff of 410 eV and the PAW files H, Hf_sv_GW and O. The start is the lowest state of this charge in an earlier search of many sites, shapes and spins, in r²SCAN and HSE06. Its relaxation is in the meta-GGA r²SCAN, as a closed shell. That state's bonds, charges and core levels are used to choose at most three atoms, within 5.5 Å of the defect. On that structure, r²SCAN, the screened hybrid HSE06 and the GGA PBEsol give each one's binding energy as the difference of two total energies (ΔSCF), without and with a whole core hole. Its electron leaves the cell, the valence electrons relax, and the atoms and the other core electrons are held. The hole has no spin, and there is no spin–orbit coupling. Such an energy holds a constant of the PAW file, so only its shift is given, from a reference in the same supercell. Our own code aligns each cell with the perfect one by its far atoms' core levels, and takes out the potential of a charged defect's images, as Kumagai and Oba's point charges (Phys. Rev. B 89, 195205) in the crystal's calculated static permittivity. Bader charges are from critic2, with the smooth valence density summed in the whole density's basins, so they can differ from all-electron ones. The warm-ups start from neutral atoms' density, which in a charged cell draws a harmless warning from VASP's mixer (BRMIX).", "definitions": "A positive shift is to a higher binding energy. It's that between two peaks of one sample, with one Fermi level, in the limit of few defects. A defect that moves the Fermi level also moves all the peaks together, which isn't counted. A charged defect's own potential is counted, with no screening by free carriers or by a nearby defect of the other sign. The initial-state part is from the Kohn–Sham core level in the ground state, and the screening part is the rest, which is negative where the electrons screen the hole better than at the reference. The final state is the one that an SCF with a closed shell reached, and there are no satellites, widths or intensities. Few atoms lie beside a dilute defect, so a shift doesn't show that its peak could be seen. A small v is a vacancy.", "lab_check": "This method missed its lab check, whose mark was a mean miss of 25%. On 36 shifts of a host's atom with one or two known bonds changed, r²SCAN's mean miss was 0.63 eV, or 56% of the measured shifts' mean size (59% in HSE06 and 52% in PBEsol). Of the 34 that were measured at 0.3 eV or more, it gave 33 the right sign and 1 almost no shift, but it gave the smaller shift of Si–H in silicon the wrong sign. All are lines of O, C, Si, Ge or As, so no metal's line was checked, and none was measured at a lone defect in a bulk crystal. They are of the same bond at a surface, at an interface or in a film, where its strain, screening and charge differ. Our shift was too large in 13 of the 14 where our defect was charged (mostly O–H), and too small in 15 of the 22 where it was neutral. On 6 shifts between two forms of a guest, mostly in heavily doped or implanted samples, r²SCAN's mean miss was 2.55 eV (89%), with every sign right. Most of that miss is from two shifts in SiO₂ between forms of opposite charge, which it made about 2.5 times too large.", "known_error": "In our tests in r²SCAN, a cell about twice as large moved 35 shifts at 16 charged defects by a mean 0.02 eV (1.5% of their mean size) and at most 0.08, and 12 shifts at 6 neutral ones by a mean 0.04 eV (6%) and at most 0.15, at a deep defect in silicon. A cutoff of 600 eV with harder PAW files for the light elements moved 20 shifts by a mean 0.01 eV (0.7%). Like atoms' core levels in the perfect cells differ by up to 0.04 eV, and mostly by under 0.01, so a shift of under 0.1 eV means little. Searching 61 defects again, with three times the random moves, found a lower state at 7 of their 183 stable charges (4%).", "notes": ["H has no core level.", "In our tests on a few gas molecules, this PAW file for Hf, with its frozen core, made Hf 4f shifts from the HfO₂ molecule's line about 0.3 eV (19%) larger than all-electron ΔSCF's in PySCF."], "lines": [{"line": "O 1s", "atom": "O2", "which": "an O that is bonded to H, and is on or near a site of its own, 1.0 Å from the nearest part of the defect", "neighbours_in_r²SCAN": "1 H at 0.97 Å and 2 Hf at 2.07 to 2.14 Å", "Bader_charge_in_r²SCAN_e": -1.33, "against": "the line of O on the same kind of site in the perfect crystal", "shift_eV": {"r²SCAN": 1.28, "HSE06": 1.28, "PBEsol": 1.15}, "shift_from_the_mean_line_of_all_its_sites_eV": {"r²SCAN": 1.04, "HSE06": 1.02, "PBEsol": 0.91}, "agreement_between_methods": "The three methods agree on the sign. They span 0.13 eV, or 11% of their mean size.", "parts_in_r²SCAN_eV": {"initial_state": 0.56, "screening": 0.72}, "alignment_and_images_included_in_r²SCAN_eV": -0.35, "reference_sites_in_r²SCAN": [{"share": 0.5, "neighbours": "4 Hf at 2.14 to 2.25 Å", "Bader_charge_e": -1.35, "shift_from_the_mean_eV": 0.24}, {"is_this_atom's": true, "share": 0.5, "neighbours": "3 Hf at 2.04 to 2.14 Å", "Bader_charge_e": -1.29, "shift_from_the_mean_eV": -0.24}], "shift_in_r²SCAN_in_a_cell_of_288_sites_eV": 1.3}, {"line": "Hf 4f", "atom": "Hf17", "which": "the Hf whose bonds the defect changes most, or one of several such, which is on or near a site of its own, 3.5 Å from the nearest part of the defect", "neighbours_in_r²SCAN": "6 O at 2.03 to 2.21 Å", "Bader_charge_in_r²SCAN_e": 2.61, "against": "the line of Hf in the perfect crystal", "shift_eV": {"r²SCAN": -0.13, "HSE06": -0.11, "PBEsol": -0.12}, "agreement_between_methods": "The three methods agree on the sign. They span 0.02 eV, or 17% of their mean size.", "parts_in_r²SCAN_eV": {"initial_state": -0.13, "screening": 0.0}, "alignment_and_images_included_in_r²SCAN_eV": -0.33, "reference_sites_in_r²SCAN": [{"neighbours": "7 O at 2.04 to 2.25 Å", "Bader_charge_e": 2.65}], "shift_in_r²SCAN_in_a_cell_of_288_sites_eV": -0.13}, {"line": "O 1s", "atom": "O4", "which": "of the O at and around the defect, the one with the largest initial-state shift, which is on or near a site of its own, 2.1 Å from the nearest part of the defect", "neighbours_in_r²SCAN": "1 O at 1.48 Å and 2 Hf at 2.14 to 2.15 Å", "Bader_charge_in_r²SCAN_e": -0.73, "against": "the line of O on the same kind of site in the perfect crystal", "shift_eV": {"r²SCAN": 1.93, "HSE06": 1.96, "PBEsol": 1.88}, "shift_from_the_mean_line_of_all_its_sites_eV": {"r²SCAN": 1.68, "HSE06": 1.7, "PBEsol": 1.64}, "agreement_between_methods": "The three methods agree on the sign. They span 0.08 eV, or 4% of their mean size.", "parts_in_r²SCAN_eV": {"initial_state": 1.84, "screening": 0.09}, "alignment_and_images_included_in_r²SCAN_eV": -0.34, "reference_sites_in_r²SCAN": [{"share": 0.5, "neighbours": "4 Hf at 2.14 to 2.25 Å", "Bader_charge_e": -1.35, "shift_from_the_mean_eV": 0.24}, {"is_this_atom's": true, "share": 0.5, "neighbours": "3 Hf at 2.04 to 2.14 Å", "Bader_charge_e": -1.29, "shift_from_the_mean_eV": -0.24}], "shift_in_r²SCAN_in_a_cell_of_288_sites_eV": 1.93}], "structure_in_r²SCAN": {"shape": "One H lies between the sites, with 1 O at 0.97 Å. A 7-fold site of Hf is empty, 1.26 Å from the H. Of the host's other atoms, these have drawn together: Hf–O from 3.74 to 2.89 Å and O–O from 2.79 to 1.48 Å. Of the host's other atoms, these have drawn apart: Hf–O from 2.14 to 3.06 Å.", "largest_force_eV_per_Å": 0.03, "triplet_above_the_closed_shell_at_this_structure_and_k_point_eV": 2.84, "nearest_and_most_shifted_atoms": {"columns": "atom, x, y and z (Å from the defect's middle), Bader charge (e), and initial-state shift (eV; Hf 4f and O 1s) from its own site in the perfect crystal, or for one of the defect's own atoms from its reference", "rows": ["H1 0.435 -0.453 -0.043 +0.68 –", "O2 1.325 -0.661 0.295 -1.33 +0.56", "O3 0.665 2.042 0.254 -0.68 +1.33", "O4 0.565 1.447 1.603 -0.73 +1.84", "O5 -1.123 -1.111 -1.458 -1.30 -0.94", "O6 -1.594 1.620 -1.702 -1.29 -0.66", "O7 -1.635 -1.197 1.319 -1.29 -0.80", "O8 -2.157 1.694 1.191 -1.29 -0.90", "Hf9 2.495 -2.200 -0.435 +2.65 -0.11", "Hf10 2.048 0.022 2.187 +2.65 +0.10", "O11 1.742 -1.511 -2.300 -1.29 -0.19", "O12 0.760 -3.237 -0.682 -1.30 -0.21", "O13 0.784 -1.357 2.948 -1.31 -0.05", "Hf14 -0.030 -2.531 -2.553 +2.64 -0.35", "Hf15 -2.573 2.966 -0.364 +2.66 -0.29", "Hf16 -2.602 -2.073 -0.370 +2.65 -0.44", "Hf17 -0.112 2.631 -2.649 +2.61 -0.13"]}, "primitive_cell_Å": ["5.1136 0.0000 -0.0068", "0.0000 5.1816 0.0000", "-0.8647 0.0000 5.2237"], "supercell_matrix": [[-1, 2, -1], [1, 2, 1], [2, -1, -1]], "nearest_image_Å": 12.4}, "run_times": ["r²SCAN relaxation in VASP, with core levels and a triplet's single point (144 atoms): 830 s on 16 vCPUs (AMD EPYC).", "r²SCAN relaxation of the perfect cell in VASP, with core levels and Bader charges (144 atoms): 341 s on 16 vCPUs (AMD EPYC).", "r²SCAN single point in VASP, and its Bader charges in critic2, 2 runs (144 atoms): 193 to 274 s each on 16 vCPUs (AMD EPYC, Intel Xeon).", "r²SCAN single points without a core hole and with each, in VASP, from a semilocal warm-up, 3 runs (144 atoms): 580 to 891 s each on 16 vCPUs (AMD EPYC).", "HSE06 single point without a core hole, in VASP, from a semilocal warm-up, 2 runs (144 atoms): 1,042 to 1,096 s each on 16 vCPUs (Intel Xeon).", "HSE06 single point with a core hole, in VASP, from a semilocal warm-up, 6 runs (144 atoms): 1,254 to 1,934 s each on 16 vCPUs (AMD EPYC, Intel Xeon).", "PBEsol single points without a core hole and with each, in VASP, from a semilocal warm-up, 3 runs (144 atoms): 370 to 631 s each on 16 vCPUs (AMD EPYC).", "PBEsol single point without a core hole, in VASP, from a semilocal warm-up (144 atoms): 222 s on 16 vCPUs (AMD EPYC).", "r²SCAN relaxation in VASP, with core levels and a triplet's single point (288 atoms): 4,700 s on 32 vCPUs (AMD EPYC).", "r²SCAN relaxation of the perfect cell in VASP, with core levels (288 atoms): 740 s on 32 vCPUs (AMD EPYC).", "r²SCAN single points without a core hole and with each, in VASP, from a semilocal warm-up, 3 runs (288 atoms): 765 to 2,114 s each on 32 vCPUs (Intel Xeon)."]}